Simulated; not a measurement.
{"formula": "SrPd3Si2", "space_group": "P6/mmm", "property": "orbital make-up of the electronic states", "method": {"name": "r²SCAN, with Löwdin's projections of the states", "program": "our DFT code", "known_error": "In our tests on 61 crystals, our DFT code and VASP agreed within 0.05 eV on a centre and 1 point on a share nine times in ten, but another choice of orbitals often changes a share by 10 to 60% of itself, and typically moves a centre by 0.1 eV, or by 0.3 for an early metal's d and 0.7 for a metal's p."}, "notes": ["Our DFT code projects the states on free atoms' orbitals, made orthogonal by Löwdin's method, and our own script averages over energy, so counts and shares are approximate.", "A shell's centre is the mean energy of the middle 80% of its filled states, over all its element's atoms, and its marks are the means around their 10% and 90% points. Its count includes its share of the bonds, so a formally empty shell has one too.", "Energies are from the Fermi level, and states are counted down to −12 eV, or −17 for Si 3p. A shell may have gaps between its marks, so its centre is a mean and needn't be a level. Weight in a distant band can pull a mark far out, and the centre too.", "Densities of states are of both spins, and are converged to about 5%, except beside narrow peaks and in dips. Those at the Fermi level are averaged over about 0.1 eV, so beside a steep edge they take in its tail.", "The rest of the states lies in shells that aren't named, such as most elements' outer s, or in no orbital, as between the atoms. Most metals' empty p shells aren't projected on, so their neighbours' counts and shares take in part of that weight.", "The empty d shell of Sr is projected on for the shares, and not for the counts.", "The d shell of Sr is wide enough to take in part of the neighbours' states, so its weight at the Fermi level can be too high."], "caution": "The crystal's structure or ground state is in some doubt; see the notes after the results.", "values": {"filled_shells": {"Pd 4d": {"electrons_per_atom": 9.3, "centre_eV": -3.94, "lower_mark_eV": -5.8, "upper_mark_eV": -2.4}, "Si 3p": {"electrons_per_atom": 3.0, "centre_eV": -3.87, "lower_mark_eV": -6.4, "upper_mark_eV": -0.7}}, "states_at_the_fermi_level_per_eV_per_atom": 0.5, "mean_states_per_eV_per_atom_in_ranges_from_the_fermi_level": {"−1.5 to 0 eV": 0.33, "−0.3 to 0 eV": 0.43, "0 to 0.3 eV": 0.56, "0 to 1.5 eV": 0.42}, "shares_at_the_fermi_level_percent": {"Si 3p": 26, "Sr 4d": 23, "Pd 4d": 19, "the rest": 33}, "states_at_the_fermi_level_per_eV_per_atom_of_its_element": {"Sr 4d": 0.68, "Pd 4d": 0.19, "Si 3p": 0.38}}, "structure": {"cell": {"a": 5.752, "c": 3.724}, "sites": [["Sr", "1a", 0, 0, 0], ["Pd", "3g", 0.5, 0, 0.5], ["Si", "2c", "1/3", "2/3", 0]], "relaxed_in": "r²SCAN", "starting_structure": "a calculated one from the Alexandria database"}, "ground_state": {"method": "r²SCAN", "program": "our DFT code", "energy_above_hull_meV_per_atom": 55, "magnetic_order": "none"}, "notes_on_the_results": {"notes": ["Within 1.5 eV of the Fermi level the density of states, per eV and atom and averaged over about 0.1 eV, is highest (0.57) at +0.25 eV. It stays above half of that from −0.68 to +1.33 eV. Within 1.5 eV of the Fermi level it is lowest (0.20) at −0.85 eV.", "The remaining notes are on the crystal's structure and ground state.", "The crystal lies 55 meV per atom above another structure of this formula, one built by analogy with a form of NaPd₃Si₂, in space group Imm2."]}, "run_times": {"this_property": ["Our DFT code, r²SCAN single point with density of states, 2 runs (6 atoms, 490 k-points, 3,042-point k-mesh for the density of states): 27 to 34 s each on 4 vCPUs (Intel Xeon).", "Of these, the runs added for the analysis of the shells (methods run: r²SCAN) used 2.3 vCPU-minutes.", "Of these, the runs added for the analysis of the Fermi level (methods run: r²SCAN) used 1.8 vCPU-minutes.", "A calculation may also rest on runs that weren't added for it."]}}